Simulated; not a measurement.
{"formula": "LaRhGe2Si", "space_group": "I4mm", "property": "relaxed structure and formation energy", "method": {"name": "r²SCAN", "program": "dft", "known_error": "On alloys and other crystals with few anions or none in our tests, it missed measured formation enthalpies by 0.05 eV per atom and volumes by 1.5% on average. Its competing phases and elements may have used any of our builds. Put on one zero, their energies agreed within 0.13 meV per atom in nine of ten, but about one magnetic run in fifty ended in another state."}, "notes": ["A learned potential took the relaxation's first steps, and DFT finished it. No distortion of lower symmetry was looked for, except any that an order of spins or orbitals brings, so the crystal may be unstable against one.", "The hull is built from a list of measured and predicted phases of these elements, in the same method. Most of those were relaxed by a learned potential and then loosely by DFT, which in a few left the potential's cell as it was.", "In our tests the cohesive energies of 22 transition metals missed by 0.4 eV per atom on average, and a compound carries its elements' errors in proportion.", "The states at the Fermi level are averaged over about 0.1 eV.", "The formation energy is relative to double hcp La, fcc Rh, diamond Ge and diamond Si.", "Our list of phases has no other structure of this formula, so none was compared."], "structure": {"cell": {"a": 4.402, "c": 9.911}, "sites": [["La", "2a", 0, 0, 0], ["Rh", "2a", 0, 0, 0.3496], ["Ge", "4b", 0, 0.5, 0.2382], ["Si", "2a", 0, 0, 0.584]], "relaxed_in": "r²SCAN", "before_relaxation": {"source": "a calculated one from the Open Quantum Materials Database", "space_group": "I4mm", "cell": {"a": 4.407, "c": 10.015}, "sites": [["La", "2a", 0, 0, 0], ["Rh", "2a", 0, 0, 0.3484], ["Ge", "4b", 0, 0.5, 0.2361], ["Si", "2a", 0, 0, 0.5817]]}}, "values": {"formation_energy_eV_per_atom": -0.808, "energy_above_hull_meV_per_atom": 13, "cohesive_energy_eV_per_atom": 5.17, "band_gap_eV": 0.0, "states_at_fermi_level_per_eV_per_atom": 0.33, "unenhanced_sommerfeld_coefficient_mJ_per_K2_per_mol_of_atoms": 0.78, "density_g_per_cm3": 7.18, "volume_Å3_per_atom": 19.2, "magnetic_order": "none", "dimensions_of_bonding": 3, "is_polar": true, "nearest_neighbours_Å": {"Rh–Si": 2.32, "Rh–Ge": 2.46, "La–Si": 3.22}, "neighbours": {"La": "4 Si at 3.22 Å, 8 Ge (4 at 3.23 and 4 at 3.40 Å) and 5 Rh (4 at 3.45 and 1 at 3.46 Å)", "Rh": "1 Si at 2.32 Å, 4 Ge at 2.46 Å and 5 La (4 at 3.45 and 1 at 3.46 Å)", "Ge": "2 Rh at 2.46 Å, 2 Si at 2.68 Å, 4 Ge at 3.11 Å and 4 La (2 at 3.23 and 2 at 3.40 Å)", "Si": "1 Rh at 2.32 Å, 4 Ge at 2.68 Å and 4 La at 3.22 Å"}, "lowest_mixture_of_other_formulas": [{"formula": "LaRhGe3", "space_group": "I4mm", "share_of_atoms": 0.5, "formation_energy_eV_per_atom": -0.799, "structure_is_from": "the Materials Project"}, {"formula": "LaRhGeSi2", "space_group": "I4mm", "share_of_atoms": 0.5, "formation_energy_eV_per_atom": -0.842, "structure_is_from": "OQMD"}], "energy_above_that_mixture_meV_per_atom": 13}, "notes_on_the_results": {"notes": ["No lower state came from starting with parallel or opposed spins."]}, "run_times": {"relaxation_and_ground_state": ["The learned potential PET-MAD, first guess at the structure, which DFT may not use (5 atoms): 13 s on 4 vCPUs (AMD EPYC).", "r²SCAN single point, 11 runs: from 6 s (5 atoms, 400 k-points, light settings) to 21 s (10 atoms, 216 k-points, spin-polarised, light settings) on 4 vCPUs (AMD EPYC), summing to 2.0 min.", "r²SCAN single point (10 atoms, 256 k-points, spin-polarised, light settings): 11 s on 16 vCPUs (AMD EPYC).", "r²SCAN relaxation (5 atoms, 400 k-points, 6 steps): 14 s on 4 vCPUs (AMD EPYC).", "r²SCAN single point with band energies (5 atoms, 512 k-points, bands at 199 k-points): 16 s on 4 vCPUs (AMD EPYC).", "Together these used 14 vCPU-minutes."]}}